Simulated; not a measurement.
{"formula": "MoCr2MnB4", "space_group": "Pmm2", "property": "magnetic ground state among collinear orders", "method": {"name": "r²SCAN", "program": "dft", "known_error": "On metals of V to Ni other than oxides and halides in our tests, it told rightly whether a magnet has a net moment or is an antiferromagnet in 82 of 96, made strong magnets' net moments 14% too large on average, and gave moments to 13 of 22 that have no magnetic order. Its competing phases and elements may have used any of our builds. Put on one zero, their energies agreed within 0.13 meV per atom in nine of ten, but about one magnetic run in fifty ended in another state."}, "notes": ["The moments are spins alone, and a site's is that within a sphere whose radius is about 0.4 of its atom's shortest bond.", "A label such as Cr2 counts that element's sites, in the structure's order.", "r²SCAN puts the magnetic metals Cr, Fe and Co too low in energy beside many of their compounds, so one that has been made can seem unstable, most of all where that element is among its competing phases.", "Plain r²SCAN's moments in the antiferromagnetic metals that we tested were about right where the measured ones are large, but 1 to 2 μB too high where those are about 2 μB or less. Plain r²SCAN also gives moments, small or large, to many metals that have no magnetic order."], "caution": "Some of these results are doubtful; see the notes after them.", "values": {"magnetic_order": "antiferromagnetic", "kind_of_order_is_decided_in_this_method": true, "net_moment_μB_per_formula_unit": 0.0, "site_moments_μB": {"Cr2": [1.01, -1.01], "Mn": [2.38, -2.38], "B3": [0.04, -0.04]}, "list_of_orders": [{"order": "the ground state's order (spins opposed in all of the Cr2–Cr2 pairs at 2.96 Å, all of the Mn–Mn pairs at 2.96 Å, none of the Cr2–Cr2 pairs at 3.00 Å, none of the Mn–Mn pairs at 3.00 Å and none of the Cr2–Mn pairs at 4.42 Å)", "energy_meV_per_magnetic_atom": -6.7}, {"order": "spins opposed in all of the Cr1–Mn pairs at 2.65 Å, none of the Cr2–Cr2 pairs at 2.96 Å, none of the Mn–Mn pairs at 2.96 Å, none of the Cr1–Cr1 pairs at 3.00 Å, none of the Cr2–Cr2 pairs at 3.00 Å, none of the Mn–Mn pairs at 3.00 Å and all of the Cr2–Mn pairs at 4.42 Å (0.3 μB on Cr)", "energy_meV_per_magnetic_atom": -0.2}, {"order": "parallel spins (0.2 μB on only half of the Cr)", "energy_meV_per_magnetic_atom": 0}]}, "structure": {"cell": {"a": 2.962, "b": 3.008, "c": 8.006}, "sites": [["Mo", "1a", 0, 0, 0], ["Cr", "1b", 0, 0.5, 0.4976], ["Cr", "1c", 0.5, 0, 0.7027], ["Mn", "1d", 0.5, 0.5, 0.2201], ["B", "1a", 0, 0, 0.2964], ["B", "1b", 0, 0.5, 0.7779], ["B", "1c", 0.5, 0, 0.4227], ["B", "1d", 0.5, 0.5, 0.9048]], "relaxed_in": "r²SCAN", "starting_structure": "a calculated one, made by putting other elements into a structure from the Materials Project or the Crystallography Open Database and relaxing it with the learned potential PET-OMat"}, "ground_state": {"method": "r²SCAN", "program": "dft", "energy_above_hull_meV_per_atom": 35}, "notes_on_the_results": {"notes": ["By their coarse meshes of k-points, the list's energies can be several meV off.", "Spins are opposed in all of the Cr2–Cr2 pairs at 2.96 Å and in all of the Mn–Mn pairs at 2.96 Å. The spins form alternating (100) layers, 3.0 Å apart.", "This is the lowest state found from 22 collinear starts. The list's distances and energies, per magnetic atom, are from rougher runs with fewer k-points, on the structure relaxed from parallel spins. With the two compared states relaxed and with the full k-points, this state lies 9.3 meV per magnetic atom below parallel spins. The list leaves out further states, from +13.3 up. The atoms that count as magnetic here are half of the Cr and all of the Mn."]}}